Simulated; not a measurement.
{"formula": "Cu2CdSiSe4", "space_group": "I-42m", "property": "Seebeck coefficient against doping and temperature", "of": {"carriers": "holes"}, "method": {"name": "Boltzmann equation at a constant relaxation time, on HSE06's bands with spin–orbit coupling, as our own script fitted them to its levels and r²SCAN's", "program": "The DFT code and BoltzTraP2 26.3.1", "known_error": "In our tests on 16 doped crystals with gaps under 1 eV in r²SCAN, it missed 66 measured coefficients by 20 μV/K in the median, and nine in ten by under 70."}, "notes": ["BoltzTraP2 interpolated the bands from 163 k-points that symmetry leaves distinct, and misses further points near the edges by about 1 meV.", "Each mass is that of one parabolic band with as many holes and the same conductivity or Seebeck coefficient.", "The values without an axis are for grains of all orientations side by side.", "While one sign of carrier conducts, the coefficient depends on how the relaxation time changes with energy, and not on its length. The second set of values has scattering in proportion to the density of states, which in doped crystals missed measurements by more, nearly always falling short, and sometimes had the wrong sign.", "Doping only moves the Fermi level in the static crystal's bands, which is crude at 10²¹ per cm³. Phonon drag and polarons are left out, and whether the crystal can be so doped or so heated isn't calculated.", "The remaining notes are on the crystal's structure and ground state.", "r²SCAN puts Cu's and Ag's filled d levels too high, so such a compound's gap is typically 0.6 to 1.1 eV too narrow, and can close."], "caution": "Some of these results are doubtful; see the notes after them.", "values": {"net_doping_per_cm3": [1e+18, 1e+19, 1e+20, 1e+21], "seebeck_coefficient_microvolt_per_K": {"300 K": [518, 324, 154, 63], "600 K": [641, 444, 257, 121], "900 K": [720, 522, 330, 166]}, "seebeck_coefficient_with_scattering_by_density_of_states_microvolt_per_K": {"300 K": [429, 240, 92, 21], "600 K": [546, 350, 168, 41], "900 K": [612, 418, 228, 72]}, "seebeck_coefficient_by_axis_microvolt_per_K": {"a": {"300 K": [520, 326, 154, 65], "600 K": [644, 447, 260, 126], "900 K": [725, 528, 335, 172]}, "c": {"300 K": [514, 320, 153, 58], "600 K": [636, 439, 252, 110], "900 K": [710, 512, 318, 152]}}, "conductivity_over_relaxation_time_1e18_per_ohm_m_s": {"300 K": [0.039, 0.39, 3.7, 33], "600 K": [0.036, 0.36, 3.5, 31], "900 K": [0.032, 0.32, 3.1, 28]}, "conductivity_over_relaxation_time_by_axis_1e18_per_ohm_m_s": {"a": {"300 K": [0.039, 0.38, 3.7, 33], "600 K": [0.036, 0.35, 3.5, 32], "900 K": [0.032, 0.32, 3.2, 29]}, "c": {"300 K": [0.041, 0.4, 3.8, 32], "600 K": [0.036, 0.36, 3.5, 30], "900 K": [0.031, 0.31, 3.0, 26]}}, "undoped_seebeck_coefficient_microvolt_per_K": {"900 K": -532}, "undoped_seebeck_coefficient_with_scattering_by_density_of_states_microvolt_per_K": {"900 K": -798}, "undoped_seebeck_coefficient_by_axis_microvolt_per_K": {"a": {"900 K": -533}, "c": {"900 K": -529}}, "undoped_conductivity_over_relaxation_time_1e18_per_ohm_m_s": {"900 K": 0.00072}, "undoped_conductivity_over_relaxation_time_by_axis_1e18_per_ohm_m_s": {"a": {"900 K": 0.00073}, "c": {"900 K": 0.00069}}, "undoped_carriers_of_each_sign_per_cm3": {"900 K": 3700000000000000.0}, "fermi_level_below_the_valence_band_top_eV": {"300 K": [-0.08, -0.02, 0.06, 0.23], "600 K": [-0.23, -0.11, 0.02, 0.21], "900 K": [-0.42, -0.24, -0.06, 0.17]}, "conductivity_mass_in_electron_masses": {"300 K": [0.72, 0.72, 0.75, 0.87], "600 K": [0.79, 0.79, 0.81, 0.91], "900 K": [0.88, 0.89, 0.9, 1.0]}, "seebeck_mass_in_electron_masses": {"300 K": [1.2, 1.2, 1.4, 2.1], "600 K": [1.6, 1.6, 1.7, 2.3], "900 K": [1.9, 1.9, 2.0, 2.4]}, "highest_power_factor_over_relaxation_time_1e10_W_per_m_K2_s": {"300 K": 13, "600 K": 45, "900 K": 77}, "doping_at_that_power_factor_per_cm3": {"300 K": 1e+21, "600 K": 1e+21, "900 K": 1e+21}, "seebeck_coefficient_at_that_power_factor_microvolt_per_K": {"300 K": 63, "600 K": 121, "900 K": 166}, "with_a_coefficient_of_at_least_100_microvolt_per_K": {"highest_power_factor_over_relaxation_time_1e10_W_per_m_K2_s": {"300 K": 10}, "doping_at_that_power_factor_per_cm3": {"300 K": 3e+20}, "seebeck_coefficient_at_that_power_factor_microvolt_per_K": {"300 K": 100}}, "gap_of_these_bands_eV": 1.45}, "structure": {"cell": {"a": 5.733, "c": 10.897}, "sites": [["Cu", "4d", 0, 0.5, 0.25], ["Cd", "2a", 0, 0, 0], ["Si", "2b", 0, 0, 0.5], ["Se", "8i", 0.2229, 0.2229, 0.3687]], "relaxed_in": "r²SCAN", "starting_structure": "a calculated one from the Alexandria database"}, "ground_state": {"method": "r²SCAN", "program": "dft", "energy_above_hull_meV_per_atom": 0, "magnetic_order": "none"}, "notes_on_the_results": {"notes": ["The bands are r²SCAN's, corrected by a fit to HSE06's own levels at 48 k-points. Near the edges the fit misses a point that is left out of it by about 8 meV, on average.", "The bands have a gap of 1.45 eV, against a gap of 0.71 eV in r²SCAN with spin–orbit coupling.", "Within 0.3 eV of their top, the valence bands have maxima at Γ (one valley, shared by 2 bands) and at Γ (one valley, 0.20 eV lower).", "The undoped values hang on the gap, and the coefficient above all on the assumption that electrons and holes have the same relaxation time. At 900 K they hold only for a perfect crystal, since a real one's defects can outnumber so few carriers. At 900 K the coefficient can be tens of μV/K off, since the sums count no state over 18 kT from the Fermi level. At 300 and 600 K the gap is too wide for the sums to give them.", "The highest power factor is sought among the dopings of 10¹⁷ to 10²¹ per cm³ that give the coefficient the carriers' own sign, and leave the Fermi level within 0.5 eV of the gap. At 300, 600 and 900 K it is still rising at one of those limits. At 300 K its coefficient is under 100 μV/K in size, so the carriers' own conduction of heat would leave a poor thermoelectric."]}, "run_times": {"this_property": ["r²SCAN+SOC single point with band energies, 4 runs (8 atoms, 5×5×5 k-mesh): from 12 s (bands at 16 k-points) to 34 s (bands at 59 k-points) on 16 vCPUs (AMD EPYC), summing to 94 s.", "r²SCAN+SOC single point with band energies, 2 runs (8 atoms, 5×5×5 k-mesh): 31 s (bands at 6 k-points) and 31 s (bands at 7 k-points) on 4 vCPUs (AMD EPYC).", "Gaussian-process model of a hybrid's correction to the bands, 4 runs: 1 to 2 s each on 4 vCPUs (AMD EPYC), summing to 6 s.", "HSE06+SOC single point with band energies, 3 runs (8 atoms, 3×3×3 k-mesh, light settings): from 79 s (bands at 12 k-points) to 2.8 min (bands at 18 k-points) on 16 vCPUs (AMD EPYC), summing to 5.9 min.", "BoltzTraP2, band interpolation and Boltzmann transport (8 atoms, 10 bands, 163 irreducible k-points): 8 s on 4 vCPUs (AMD EPYC).", "BoltzTraP2, band interpolation and search for valleys (8 atoms, 10 bands, 163 irreducible k-points): 7 s on 4 vCPUs (AMD EPYC).", "Together these used 2.1 vCPU-hours."]}}